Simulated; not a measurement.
{"formula": "CsVHP3O10", "space_group": "C2/c", "property": "Bader charges", "method": {"name": "r²SCAN+U (U = 1 eV on V), with Bader's analysis of the density", "program": "our DFT code", "known_error": "In our tests on over 100 crystals, our DFT code's and VASP's mean charges of an element differed by 0.01 e in the median, and by about 0.3 e at most, in perchlorates, where our DFT code's match a calculation with all the electrons."}, "notes": ["Sites are numbered by element in the order of the structure's list, and are given only where an element's atoms differ by 0.05 e or more.", "A Bader charge is not an oxidation state: in a salt it's usually smaller, and in an alloy it also counts how the atoms share the space.", "Our own script averages the atoms' charges, and gives any maximum of the density on a bond between two like atoms of a non-metal or metalloid to those atoms.", "The remaining notes are on the crystal's structure and ground state.", "In our tests on oxides, the gap in r²SCAN with a U missed measured ones by 0.5 eV on average, and was about as often too wide as too narrow.", "r²SCAN+U can choose the wrong magnetic order, or give one to a crystal that really has none."], "structure": {"cell": {"a": 12.144, "b": 8.787, "c": 9.018, "beta": 110.63}, "sites": [["Cs", "4e", 0, 0.0599, 0.25], ["V", "4c", 0.25, 0.25, 0], ["H", "4d", 0.25, 0.25, 0.5], ["P", "4e", 0, 0.6247, 0.25], ["P", "8f", 0.2068, 0.4395, 0.301], ["O", "8f", 0.0718, 0.287, 0.8933], ["O", "8f", 0.0827, 0.4854, 0.6955], ["O", "8f", 0.1753, 0.3197, 0.401], ["O", "8f", 0.2138, 0.065, 0.1013], ["O", "8f", 0.2407, 0.125, 0.8139]], "relaxed_in": "r²SCAN+U (U = 1 eV on V)", "starting_structure": "a calculated one from the Materials Project"}, "values": {"mean_charges_e": {"Cs": 0.92, "V": 2.08, "H": 0.68, "P": 3.89, "O": -1.53}, "charges_of_unlike_sites_e": {"O1": -1.53, "O2": -1.6, "O3": -1.51, "O4": -1.51, "O5": -1.52}, "mean_basin_volumes_Å3": {"Cs": 37.1, "V": 7.9, "H": 1.1, "P": 2.9, "O": 16.7}}, "ground_state": {"method": "r²SCAN+U", "program": "our DFT code", "energy_above_hull_meV_per_atom": 0, "magnetic_order": "antiferromagnetic"}, "run_times": {"this_property": ["Our DFT code, r²SCAN+U single point with Bader charges (32 atoms, 84 k-points, spin-polarised): 1.7 min on 16 vCPUs (AMD EPYC)."]}}